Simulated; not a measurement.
{"material": "amorphous SiO₂/largely crystalline HfO₂ with an oxide layer of 50% Ba and 50% Nd", "family": "dipole layers between amorphous silica and largely crystalline hafnia", "design": {"dopant": "Ba", "codopant": "Nd", "share": 50}, "added_cations_1e14_per_cm2": {"Ba": 3.63, "Nd": 3.63}, "method": "Learned potentials made this structure. NEP89 quenched the two films, and PET-MAD relaxed them, and then, with every mass set to 25 u, melted the middle of the stack at 5000 K, held it at 3200 K for 4.5 ps, cooled it to 1400 K in 9 ps and then to 100 K, and relaxed it. r²SCAN in our DFT code at 500 eV (PAW, Γ point, dipole correction) then relaxed it for up to 12 steps, towards 0.12 eV/Å. Atoms tagged 0 stayed where the potentials put them, and those tagged 2 moved as one body. The undoped stacks' and crystalline oxides' values were calculated beforehand in our DFT code, with the same PAW files. A threshold shift is the vacuum step of a blank, which is the same stack with a layer of HfO₂, less this stack's. The learned potential is poor for open 4f shells, so it melted La in place of Nd, and only the DFT relaxation tells the two apart. There Nd is trivalent, with its 4f electrons held in the core, so their levels are left out of the gap.", "check_against_measurements": "This method missed its check: for six elements, differences between mean shifts were 0.32 V off, where 0.25 was allowed and predicting no change gives 0.44. That supports a large change's direction, and not its size. The other quantities are unchecked. No measured shift was compared for Ba. No measured shift was compared for Nd.", "limits": "There is no silicon channel, gate metal or fixed charge, and the layer was put at the interface by hand. The potentials have no explicit long-range electrostatics. PET-MAD's energies favour large dipoles more than r²SCAN's do, so it probably exaggerates differences between layers. The slab's free faces can set its gap. The melt's height is fixed by an assumed volume for each oxide, which the added thickness mostly repeats.", "note": "This is one small glass. Its step scatters from glass to glass by 0.6 to 1.2 V, depending on the layer, so only the mean of many is a prediction. A state's shares are as our DFT code divides it among the atoms, and another division would give other shares.", "caution": "Some of these results are doubtful; see the notes after them.", "zero_of_the_shifts": "The blank only adds HfO₂ to HfO₂, which should shift nothing, yet its vacuum step lies 0.26 ± 0.05 V from that of the stack with no layer, for an unknown cause. So the zero of these shifts is unsure by about that much, and those from the blank were mostly more negative than the measured ones.", "threshold_shift_of_all_cells_V": {"mean": -1.04, "standard_error": 0.076, "cells": 128, "mean_from_the_stack_with_no_layer": -0.775}, "r2SCAN": {"vacuum_step_hafnia_less_silica_eV": -0.725, "slab_gap_eV": 4.186, "highest_filled_state_shares": {"Si": 0.01, "O": 0.95, "Hf": 0.02, "Ba": 0.0, "Nd": 0.01}, "lowest_empty_state_shares": {"Si": 0.05, "O": 0.55, "Hf": 0.26, "Ba": 0.08, "Nd": 0.06}, "threshold_shift_V": -1.58, "largest_force_left_eV_per_angstrom": 0.235, "dopants": {"Ba": {"effective_coordination_number": 5.05, "oxygen_bond_angstrom": 2.692, "share_of_its_oxygens_on_Si": 0.7, "share_of_its_oxygens_on_Hf": 0.35}, "Nd": {"effective_coordination_number": 5.29, "oxygen_bond_angstrom": 2.389, "share_of_its_oxygens_on_Si": 0.65, "share_of_its_oxygens_on_Hf": 0.45}}, "Si_O_Si_bridges": 40, "oxygens_on_one_Si": 16, "O_O_bonds": 0}, "structure_from_the_learned_potentials": {"cell_angstrom": [10.5, 10.5, 30.0], "elements": "Si O Si Si Si O O Si O O Si O O O O O Si O Si O O O O Si O Si Si O O O O Si O O O Si Si Si O O O Si Si Si Si O Si O O O O O O Si O O Si O O O O O O O O O Si O O Si O O Hf Hf O O O O Hf O Hf O O O O O O O Hf O O O O Hf Hf O O O Hf Hf O O Hf Hf O O O Hf O O O O O O O Hf Hf O Hf O O O O O O O O Hf O Hf O Hf Hf O O Hf O Hf O Hf O Hf Hf O Ba Nd O Nd O O O O O O O Nd Ba Ba Ba O Nd O", "tags": "000101000001100001110101011000110100001110110110101011000011010011101011212221211122111211212222122122212211221122212211112211121211211221221111111111111111111111", "positions_angstrom": [[4.517, 4.554, 6.382], [3.075, 4.313, 7.076], [4.161, 9.939, 6.4], [7.823, 7.305, 15.958], [8.043, 7.101, 6.465], [4.172, 0.935, 10.45], [4.951, 3.144, 5.726], [3.866, 0.668, 8.88], [1.1, 3.578, 8.742], [8.564, 9.489, 8.831], [5.426, 1.963, 6.743], [7.799, 0.168, 13.414], [6.089, 1.658, 12.075], [9.339, 2.092, 8.471], [1.422, 2.11, 6.635], [8.844, 5.83, 5.869], [1.598, 0.598, 7.216], [2.011, 8.24, 11.53], [5.427, 0.284, 16.407], [7.668, 8.58, 11.202], [9.036, 8.365, 6.527], [4.77, 3.654, 11.014], [6.899, 2.22, 7.309], [0.415, 5.969, 13.362], [2.257, 0.732, 8.694], [5.126, 5.248, 11.202], [8.631, 9.637, 10.478], [7.51, 6.721, 7.963], [4.508, 1.939, 8.097], [8.569, 0.456, 6.574], [10.224, 9.459, 11.038], [0.405, 7.96, 11.223], [5.689, 4.797, 7.489], [0.542, 2.322, 12.62], [2.621, 10.382, 6.18], [6.006, 6.187, 8.262], [9.541, 4.578, 6.584], [8.461, 1.982, 7.089], [3.896, 7.934, 13.26], [5.881, 5.84, 9.82], [8.267, 0.685, 10.864], [9.264, 9.726, 7.364], [4.612, 2.11, 11.589], [3.001, 7.095, 12.243], [1.624, 3.633, 7.19], [8.366, 2.681, 12.642], [7.639, 1.251, 12.253], [5.227, 0.574, 5.928], [2.009, 6.04, 13.036], [0.638, 4.596, 6.325], [9.991, 4.808, 12.731], [5.017, 7.252, 7.541], [0.06, 6.975, 10.073], [9.897, 4.928, 16.029], [9.304, 4.631, 8.218], [4.519, 5.859, 5.391], [5.155, 7.275, 5.914], [0.322, 10.137, 7.408], [6.33, 6.664, 15.681], [1.616, 10.429, 18.745], [6.736, 7.377, 5.53], [0.39, 5.831, 14.963], [4.384, 8.617, 5.493], [4.37, 9.854, 8.039], [10.357, 7.358, 12.701], [9.68, 3.572, 10.638], [9.846, 3.253, 12.255], [8.979, 3.137, 6.068], [5.922, 9.696, 15.263], [10.008, 3.449, 9.103], [3.827, 0.438, 16.527], [9.203, 3.698, 15.289], [3.65, 2.926, 23.088], [1.785, 6.672, 20.44], [8.893, 1.515, 22.603], [3.652, 1.554, 24.563], [1.903, 4.044, 22.786], [5.799, 7.621, 18.7], [0.151, 2.929, 23.084], [7.042, 0.146, 20.356], [5.403, 1.386, 20.51], [3.65, 7.642, 20.821], [5.399, 1.515, 22.602], [3.648, 6.813, 24.534], [8.91, 2.616, 18.917], [0.123, 5.442, 20.765], [8.234, 8.082, 14.578], [1.905, 9.3, 22.774], [5.528, 6.722, 20.509], [6.48, 1.493, 16.05], [7.151, 4.374, 24.607], [7.072, 5.38, 20.573], [3.647, 4.371, 24.609], [0.154, 8.184, 23.055], [5.399, 5.522, 24.172], [8.899, 4.041, 22.792], [1.339, 0.024, 14.447], [3.656, 9.61, 24.593], [8.903, 0.259, 24.18], [0.096, 9.217, 19.353], [5.398, 4.042, 22.796], [0.153, 4.374, 24.601], [7.153, 8.18, 23.059], [3.616, 3.704, 18.904], [0.15, 6.814, 24.526], [5.396, 6.769, 22.58], [3.608, 2.733, 20.9], [8.882, 6.465, 20.481], [5.408, 9.298, 22.777], [1.903, 6.773, 22.576], [5.878, 10.226, 17.918], [6.123, 5.606, 12.397], [7.148, 1.556, 24.564], [0.155, 9.611, 24.593], [0.152, 1.555, 24.554], [8.863, 1.274, 20.399], [3.655, 8.181, 23.056], [7.148, 6.814, 24.535], [7.29, 3.898, 19.125], [3.764, 0.225, 20.316], [8.972, 5.089, 18.99], [7.196, 2.641, 20.96], [8.895, 6.77, 22.577], [7.157, 9.611, 24.598], [6.629, 4.665, 17.453], [1.902, 2.536, 18.734], [8.998, 7.869, 19.092], [1.902, 5.522, 24.165], [1.536, 7.811, 18.815], [7.148, 2.928, 23.089], [0.209, 2.664, 20.859], [7.325, 9.091, 18.966], [8.9, 5.522, 24.167], [0.177, 7.961, 20.996], [7.152, 7.986, 20.9], [5.406, 0.26, 24.181], [1.906, 1.517, 22.601], [0.203, 4.013, 19.236], [8.903, 9.299, 22.775], [1.906, 0.26, 24.178], [3.883, 4.354, 17.0], [1.891, 1.254, 20.36], [5.06, 6.031, 17.292], [4.69, 5.385, 19.298], [2.016, 2.21, 15.903], [8.25, 10.495, 15.639], [7.847, 8.578, 16.971], [1.773, 0.426, 12.417], [8.851, 6.135, 16.388], [8.996, 10.396, 18.709], [3.744, 7.458, 16.871], [0.384, 4.398, 17.189], [3.777, 6.161, 11.189], [2.105, 4.986, 19.428], [3.543, 1.943, 12.749], [3.613, 9.181, 18.479], [6.728, 3.856, 14.941], [2.02, 8.181, 15.331], [8.372, 6.066, 10.735], [5.444, 2.658, 18.977], [6.294, 8.358, 13.388], [0.107, 0.155, 20.783]]}, "structure_after_r2SCAN": {"cell_angstrom": [10.5, 10.5, 30.0], "elements": "Si O Si Si Si O O Si O O Si O O O O O Si O Si O O O O Si O Si Si O O O O Si O O O Si Si Si O O O Si Si Si Si O Si O O O O O O Si O O Si O O O O O O O O O Si O O Si O O Hf Hf O O O O Hf O Hf O O O O O O O Hf O O O O Hf Hf O O O Hf Hf O O Hf Hf O O O Hf O O O O O O O Hf Hf O Hf O O O O O O O O Hf O Hf O Hf Hf O O Hf O Hf O Hf O Hf Hf O Ba Nd O Nd O O O O O O O Nd Ba Ba Ba O Nd O", "tags": "000101000001100001110101011000110100001110110110101011000011010011101011212221211122111211212222122122212211221122212211112211121211211221221111111111111111111111", "positions_angstrom": [[4.517, 4.554, 6.382], [3.075, 4.313, 7.076], [4.161, 9.939, 6.4], [8.301, 7.788, 15.79], [8.043, 7.101, 6.465], [4.204, 0.989, 10.43], [4.951, 3.144, 5.726], [3.866, 0.668, 8.88], [1.1, 3.578, 8.742], [8.564, 9.489, 8.831], [5.426, 1.963, 6.743], [7.639, 0.238, 13.171], [6.102, 2.021, 11.938], [9.339, 2.092, 8.471], [1.422, 2.11, 6.635], [8.844, 5.83, 5.869], [1.598, 0.598, 7.216], [1.992, 8.442, 11.428], [5.936, 0.661, 16.262], [7.635, 8.657, 11.204], [9.036, 8.365, 6.527], [4.488, 3.801, 11.056], [6.899, 2.22, 7.309], [0.663, 5.994, 13.175], [2.257, 0.732, 8.694], [5.088, 5.343, 11.199], [8.588, 9.719, 10.47], [7.51, 6.721, 7.963], [4.508, 1.939, 8.097], [8.569, 0.456, 6.574], [10.167, 9.562, 11.076], [0.404, 8.075, 11.073], [5.689, 4.797, 7.489], [0.533, 2.035, 12.325], [2.621, 10.382, 6.18], [6.006, 6.187, 8.262], [9.541, 4.578, 6.584], [8.461, 1.982, 7.089], [3.968, 8.36, 13.091], [5.922, 5.794, 9.808], [8.166, 0.792, 10.721], [9.264, 9.726, 7.364], [4.531, 2.212, 11.558], [3.115, 7.408, 12.142], [1.624, 3.633, 7.19], [8.486, 2.696, 12.68], [7.583, 1.417, 12.107], [5.227, 0.574, 5.928], [2.237, 6.26, 12.918], [0.638, 4.596, 6.325], [10.417, 4.661, 12.653], [5.017, 7.252, 7.541], [0.018, 7.197, 9.847], [10.141, 5.249, 15.945], [9.304, 4.631, 8.218], [4.519, 5.859, 5.391], [5.155, 7.275, 5.914], [0.322, 10.137, 7.408], [6.8, 7.145, 15.532], [2.11, 11.011, 18.485], [6.736, 7.377, 5.53], [0.646, 5.918, 14.766], [4.384, 8.617, 5.493], [4.37, 9.854, 8.039], [10.415, 7.258, 12.465], [9.619, 3.604, 10.614], [9.97, 3.177, 12.168], [8.979, 3.137, 6.068], [6.123, 9.926, 15.225], [10.008, 3.449, 9.103], [4.349, 0.991, 16.478], [9.273, 4.09, 15.329], [4.176, 3.502, 22.91], [2.31, 7.244, 20.254], [9.42, 2.091, 22.425], [4.179, 2.13, 24.384], [2.429, 4.62, 22.608], [6.316, 8.161, 18.515], [0.678, 3.505, 22.906], [7.557, 0.714, 20.185], [5.918, 1.937, 20.327], [4.159, 8.24, 20.614], [5.925, 2.091, 22.424], [4.174, 7.389, 24.355], [9.431, 3.177, 18.79], [0.655, 6.035, 20.606], [8.626, 8.466, 14.348], [2.432, 9.876, 22.596], [6.043, 7.301, 20.337], [7.061, 1.732, 15.79], [7.677, 4.95, 24.429], [7.584, 5.965, 20.414], [4.174, 4.947, 24.43], [0.68, 8.76, 22.876], [5.925, 6.098, 23.994], [9.425, 4.617, 22.614], [0.916, 0.056, 14.735], [4.183, 10.186, 24.414], [9.43, 0.835, 24.002], [0.612, 9.81, 19.199], [5.925, 4.618, 22.618], [0.679, 4.95, 24.423], [7.68, 8.756, 22.88], [4.137, 4.275, 18.709], [0.676, 7.39, 24.348], [5.922, 7.345, 22.402], [4.125, 3.29, 20.727], [9.399, 7.048, 20.306], [5.934, 9.874, 22.599], [2.429, 7.349, 22.398], [6.331, 10.718, 17.829], [6.116, 5.588, 12.393], [7.674, 2.132, 24.386], [0.681, 10.187, 24.414], [0.679, 2.131, 24.375], [9.374, 1.837, 20.25], [4.181, 8.757, 22.878], [7.674, 7.39, 24.357], [7.803, 4.465, 18.996], [4.261, 0.781, 20.126], [9.487, 5.652, 18.859], [7.7, 3.202, 20.791], [9.421, 7.346, 22.399], [7.684, 10.187, 24.42], [7.129, 5.255, 17.353], [2.404, 3.109, 18.631], [9.549, 8.428, 18.89], [2.428, 6.098, 23.987], [2.018, 8.372, 18.591], [7.674, 3.504, 22.911], [0.728, 3.241, 20.719], [7.854, 9.662, 18.776], [9.427, 6.098, 23.989], [0.721, 8.542, 20.812], [7.684, 8.568, 20.704], [5.932, 0.836, 24.003], [2.433, 2.093, 22.423], [0.712, 4.576, 19.12], [9.429, 9.875, 22.597], [2.432, 0.836, 24.0], [4.428, 4.93, 16.838], [2.438, 1.824, 20.23], [5.554, 6.619, 17.168], [5.164, 5.94, 19.194], [2.105, 2.17, 16.23], [8.832, 10.742, 15.106], [8.378, 9.121, 16.746], [1.837, 0.279, 12.711], [9.387, 6.69, 16.283], [9.521, 10.957, 18.597], [4.158, 7.962, 16.763], [0.745, 4.788, 17.037], [3.92, 6.485, 11.09], [2.595, 5.585, 19.181], [3.528, 1.843, 12.746], [4.129, 9.748, 18.287], [6.812, 4.122, 14.946], [1.856, 7.959, 15.895], [8.392, 6.146, 10.761], [5.956, 3.218, 18.802], [6.397, 8.64, 13.439], [0.666, 0.733, 20.625]]}, "notes_on_the_results": {"known_limit": "Where our DFT code holds a lanthanide's 4f shell in the core, it uses pslibrary's PAW files with an added f projector. That projector was set by agreement with VASP, so a repeat in VASP isn't wholly independent. "}, "run_times": ["melt and quench of 2 cells with the learned potential PET-MAD, 64 runs (162 atoms): 2,136 to 4,537 s each on 4 vCPUs (AMD EPYC, Intel Xeon).", "r²SCAN relaxation in our DFT code, 128 runs (162 atoms): 134 to 1,223 s each on 16 vCPUs (AMD EPYC, Intel Xeon).", "HSE06 single point in our DFT code, 4 runs (162 atoms): 414 to 756 s each on 16 vCPUs (AMD EPYC, Intel Xeon)."]}